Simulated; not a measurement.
{"formula": "TiPd12In3", "space_group": "P4/mmm", "property": "Bader charges", "method": {"name": "r²SCAN, with Bader's analysis of the density", "program": "our DFT code", "known_error": "In our tests on over 100 crystals, our DFT code's and VASP's mean charges of an element differed by 0.01 e in the median, and by about 0.3 e at most, in perchlorates, where our DFT code's match a calculation with all the electrons."}, "notes": ["Sites are numbered by element in the order of the structure's list, and are given only where an element's atoms differ by 0.05 e or more.", "A Bader charge is not an oxidation state: in a salt it's usually smaller, and in an alloy it also counts how the atoms share the space.", "Our own script averages the atoms' charges, and gives any maximum of the density on a bond between two like atoms of a non-metal or metalloid to those atoms.", "Electrons between the atoms, as in an electride, count as an atom's unless the density has a maximum there."], "structure": {"cell": {"a": 3.964, "c": 15.968}, "sites": [["Ti", "1a", 0, 0, 0], ["Pd", "1c", 0.5, 0.5, 0], ["Pd", "1d", 0.5, 0.5, 0.5], ["Pd", "2h", 0.5, 0.5, 0.2442], ["Pd", "4i", 0, 0.5, 0.1171], ["Pd", "4i", 0, 0.5, 0.3727], ["In", "1b", 0, 0, 0.5], ["In", "2g", 0, 0, 0.2478]], "relaxed_in": "r²SCAN", "starting_structure": "a calculated one from the Alexandria database"}, "values": {"mean_charges_e": {"Ti": 1.6, "Pd": -0.34, "In": 0.84}, "charges_of_unlike_sites_e": {"Pd1": -0.43, "Pd2": -0.3, "Pd3": -0.31, "Pd4": -0.41, "Pd5": -0.29}, "mean_basin_volumes_Å3": {"Ti": 9.6, "Pd": 16.4, "In": 14.6}}, "ground_state": {"method": "r²SCAN", "program": "our DFT code", "energy_above_hull_meV_per_atom": 16, "magnetic_order": "none"}, "run_times": {"this_property": ["Our DFT code, r²SCAN single point with Bader charges (16 atoms, 864 k-points): 29 s on 16 vCPUs (AMD EPYC)."]}}